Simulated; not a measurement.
{"step": "Al(iPr-amd)Cl2* → AlCl2* + iPr-amd*", "abbreviations": {"iPr-amd": "N,N'-diisopropylacetamidinate, C8H17N2"}, "face": "θ-CuAl₂(101)", "about": "Part of a network of reactions for the thermal atomic layer deposition of CuAl2 on itself. The slab was cut from the crystal at rev-vdW-DF2's lattice (a = 6.044, c = 4.870 Å), and is 6.3 Å thick, with its lowest 42% of atoms held and Al and Cu outermost. In rev-vdW-DF2 its surface energy is 20% above that of the lowest face that was tried, (001), at chemical potentials midway between those of the film's equilibria with its two neighbouring solids. In rev-vdW-DF2's tests of this slab with Cl, CO and an adatom, a finer k-mesh than the energies' moved an energy of adsorption by up to 0.03 eV (2.5%), a wider cell (where the site was the same) by 0.01 eV (1.1%), and more held layers by 0.11 eV (10.4%), where the percentages are of those energies' mean size. By rev-vdW-DF2's static energies this ending would take up more Al even at the film's Al-poor limit, so a lone fragment here binds to a face that would probably be partly covered. The film is taken to be this form of the crystal, though it may grow in another, or be amorphous.", "method": "Plane-wave PAW DFT in our DFT code. rev-vdW-DF2 made the structures and vibrations, from starts that learned potentials proposed, and r²SCAN+rVV10, optB88-vdW and RPBE are single points on those structures. optB88-vdW is close kin to rev-vdW-DF2, so their agreement shows little, and RPBE has no dispersion, so it binds large fragments too weakly. A star marks what is adsorbed. Each fragment is alone in its cell on a clean face, where a film that grows is crowded and rough. Energies are electronic, with no zero-point energy unless they say so. The slab is Al64Cu32, with its lowest 40 atoms held, in a cell of 1.88 nm² by 25 Å, with a dipole correction. Its k-mesh is 2×2 shifted for structures and 2×2 shifted for energies, which are extrapolated from a Gaussian smearing of 0.2 eV. Each energy had a search for lower electronic states. rev-vdW-DF2's also tested for a magnet, and the other methods have spin only where it found one. Wavenumbers are with the slab held still, so by the reduced mass the stretch of a bond to one of its atoms is too low, by up to about half where that atom is much the lighter. Reactants and products are each at their lowest found, and apart, from runs that aren't among those timed here. Free molecules and solids were relaxed in rev-vdW-DF2 too, in cells and meshes of their own, and each method has one cutoff for them and the slab. Atoms count as bonded within 1.22 times the sum of their covalent radii plus 0.1 Å, and hollows of different stacking aren't told apart.", "search": "The learned potential PET-MAD began 32 scans, and refined the lowest, which it also tried at 24 other places. Another learned potential climbed from 32 copies of the lowest tops. DFT tried 4 of the lowest paths, and a lower one may exist. Moves between sites and conformers are taken to be faster than the step. One calculator jumped between all these structures, which is the likely cause of any warning on its trajectory's energy.", "known_errors": ["Against 15 barriers of small molecules on Ru, Rh, Ir and NiAl, derived from measurements (three are those of functionals that match molecular beams, one of them RPBE), the mean absolute error was 0.41 eV (46% of the mean size) in rev-vdW-DF2, 0.50 (55%) in r²SCAN+rVV10, 0.35 (39%) in optB88-vdW and 0.16 (18%) in RPBE. On average rev-vdW-DF2 put the 7 from the gas 0.56 eV (77%) too low, the 5 splittings on the surface 0.29 eV (31%) too low and the 3 recombinations 0.28 eV (22%) too high. In rev-vdW-DF2, 29 differences between them of over 0.2 eV (0.87 on average) were 58% off, and 86% had the right sign. So rev-vdW-DF2 missed our pass mark (0.2 eV and 25%, with differences under 50% off and 85% right in sign). RPBE met it. Trends between faces are barely tested. No measured case had a halogen, a precursor or a large ligand, or was on Mo or a silicide.", "In all 26 whole reactions that were checked against tabulated enthalpies (of metal halides, carbonyls and RuO₄), all four methods put the way from the gaseous precursor to the film too far uphill, by a mean 1.6 to 1.9 eV a molecule (47% to 57% of the mean size). Their spread doesn't show this error, and how it's shared among the steps is unknown.", "A random 162 steps were searched again on PET-MAD alone, about three times as hard and from another seed. In rev-vdW-DF2 its top was over 0.1 eV lower (about 14% of a typical barrier) in 24, and that much higher in 11. Only 10 of the lower ones were converged saddles that lead to the products, and those were at most 0.5 eV lower.", "As a test of the program alone, VASP made r²SCAN+rVV10 single points on the same structures for 1099 steps of smaller fragments without spin. Its barriers differed from our DFT code's by a mean 0.004 eV (0.6% of their mean size), and by at most 0.03."], "outcome": "The top is a saddle that was converged on DFT's forces, with a negative curvature along its mode. DFT relaxations from its two sides gave the structures before and after it. Those could stop at 0.05 eV/Å, so either may be a shelf and no true minimum.", "top_above_the_reactants_eV": {"rev-vdW-DF2": 1.06, "r²SCAN+rVV10": 1.06, "optB88-vdW": 1.04, "RPBE": 1.17, "range": "0.13 eV, 12% of their mean size (0.02 eV without RPBE)"}, "top_above_the_free_molecule_eV": {"rev-vdW-DF2": -0.07, "r²SCAN+rVV10": -0.3, "optB88-vdW": -0.2, "RPBE": 1.94, "range": "2.24 eV, 357% of their mean size (0.23 eV without RPBE)", "signs": "differ, but only by RPBE's"}, "reaction_energy_eV": {"rev-vdW-DF2": 0.22, "r²SCAN+rVV10": 0.3, "optB88-vdW": 0.27, "RPBE": 0.12, "range": "0.18 eV, 79% of their mean size (0.08 eV without RPBE)", "signs": "agree"}, "rates": {"about": "By transition-state theory, at kT/h over the highest in free energy of the top and the two sides, with no tunnelling, diffusion or count of equivalent paths. Where two fragments meet, a constant is per site, and is to be multiplied by both coverages. The adsorbate's atoms vibrate harmonically on a rigid slab, with imaginary modes and those under 50 cm⁻¹ raised to that, which understates the entropy of what is loosely bound.", "°C": [200, 300, 400], "forward": {"rev-vdW-DF2_zero_point_change_to_the_top_eV": -0.02, "rev-vdW-DF2_prefactor_over_the_top_at_300_°C_per_s": "3.9e+12", "log10_rate_constant_per_s": {"rev-vdW-DF2": [1.5, 3.5, 4.8], "r²SCAN+rVV10": [1.5, 3.5, 4.8], "optB88-vdW": [1.7, 3.6, 5.0], "RPBE": [0.3, 2.4, 4.0], "range": [1.4, 1.2, 1.0], "range_without_RPBE": [0.2, 0.1, 0.2]}}, "backward": {"rev-vdW-DF2_zero_point_change_to_the_top_eV": 0.02, "rev-vdW-DF2_prefactor_over_the_top_at_300_°C_per_s": "1.2e+11", "log10_rate_constant_per_s": {"rev-vdW-DF2": [2.0, 3.5, 4.6], "r²SCAN+rVV10": [2.8, 4.2, 5.2], "optB88-vdW": [2.7, 4.1, 5.1], "RPBE": [-0.3, 1.7, 3.0], "range": [3.1, 2.5, 2.2], "range_without_RPBE": [0.8, 0.7, 0.6]}}, "from_the_gas": {"about": "Of an ideal gas that is trapped at every collision, and then either leaves or takes this step, on 15 sites a nm².", "collisions_per_site_and_s_at_10_Pa": [5200.0, 4700.0, 4400.0], "log10_chance_per_collision": {"rev-vdW-DF2": [-6.8, -6.8, -6.7], "r²SCAN+rVV10": [-4.4, -4.8, -5.1], "optB88-vdW": [-5.4, -5.6, -5.8], "RPBE": [-28.2, -24.5, -21.8], "range": [23.8, 19.7, 16.7], "range_without_RPBE": [2.4, 2.0, 1.6]}}}, "in_rev-vdW-DF2": {"apart": {"Al(iPr-amd)Cl2*": "Al to 1 Al and 1 Cu; N to 1 Al; Cl to 1 Al", "AlCl2*": "Al to 1 Al and 1 Cu; Cl to 1 Al", "iPr-amd*": "C to 1 Al; N to 1 Al and 1 Cu; N to 1 Al"}, "along_the_path": {"before": {"eV_against_the_top_on_the_structures_mesh": -1.07, "parting_Al1–N7_Å": 1.97, "bonded": "Al to 1 Al and 1 Cu; N to 1 Al; Cl to 1 Al"}, "top": {"eV_against_the_top_on_the_structures_mesh": 0.0, "parting_Al1–N7_Å": 3.06, "bonded": "Al to 1 Al and 1 Cu; N to 1 Al and 1 Cu"}, "after": {"eV_against_the_top_on_the_structures_mesh": -0.32, "parting_Al1–N7_Å": 3.91, "bonded": "Al to 1 Al and 1 Cu; C to 1 Al; N to 1 Al; N to 1 Al and 1 Cu"}}, "at_the_top": {"bonds_to_the_slab_Å": {"Al1–Cu(s)": [2.33], "Al1–Al(s)": [2.97], "N18–Al(s)": [1.94], "N18–Cu(s)": [2.21]}, "own_bonds_Å": {"C2–C6": 1.51, "C6–N7": 1.29, "N7–C8": 1.48, "C8–C10": 1.53, "C8–C14": 1.53, "C6–N18": 1.43, "N18–C19": 1.52, "C19–C21": 1.51, "C19–C25": 1.53, "Al1–Cl29": 2.14, "Al1–Cl30": 2.16}, "bader_charge_e": -0.49, "bader_charges_e": {"Al1": 1.95, "C2": 0.01, "C6": 0.97, "N7": -1.2, "C8": 0.33, "C10": 0.0, "C14": 0.03, "N18": -1.31, "C19": 0.3, "C21": 0.0, "C25": 0.01, "Cl29": -0.81, "Cl30": -0.82}, "work_function_eV": {"clean": 4.58, "with_it": 4.33}, "d_band_centre_of_the_bonded_atoms_when_clean_eV": -3.3, "largest_move_of_a_slab_atom_Å": 0.19, "wavenumbers_cm-1": "67i 35 48 54 65 79 84 87 99 108 120 125 130 150 161 199 208 215 229 258 265 284 295 307 335 368 408 441 442 447 488 494 529 584 669 750 811 857 898 907 910 928 937 963 996 1011 1089 1096 1116 1130 1147 1153 1200 1283 1308 1312 1333 1342 1344 1356 1365 1368 1407 1411 1419 1425 1426 1434 1447 1449 1454 1457 1601 2878 2904 2907 2915 2941 2946 2960 2980 2981 3006 3009 3011 3020 3023 3037 3049 3051", "structure_Å": "Al1 0.00 0.00 1.92; C2 1.71 -5.04 2.88; H3 1.00 -5.88 2.86; H4 2.03 -4.87 3.92; H5 2.59 -5.34 2.30; C6 1.09 -3.80 2.27; N7 1.57 -2.61 2.28; C8 2.77 -2.18 3.03; H9 3.07 -1.24 2.54; C10 4.00 -3.09 3.04; H11 3.94 -3.90 3.78; H12 4.88 -2.47 3.30; H13 4.20 -3.53 2.05; C14 2.33 -1.84 4.46; H15 3.17 -1.36 4.99; H16 1.48 -1.15 4.47; H17 2.05 -2.75 5.01; N18 -0.15 -3.98 1.59; C19 -1.22 -4.49 2.53; H20 -1.21 -5.60 2.47; C21 -2.57 -4.00 2.06; H22 -2.72 -4.24 1.00; H23 -2.67 -2.91 2.19; H24 -3.37 -4.49 2.64; C25 -1.02 -4.06 3.99; H26 -0.94 -2.97 4.07; H27 -1.91 -4.37 4.56; H28 -0.16 -4.53 4.47; Cl29 -1.38 -0.41 3.50; Cl30 1.70 1.12 2.63; Cu(s) -0.57 -0.33 -0.32; Al(s) -0.68 2.16 -0.01; Cu(s) -0.07 -5.29 -0.19; Al(s) -0.15 -2.66 0.17"}}, "notes": ["Whatever has over nine atoms other than H is in a wider cell than the rest. Each energy is taken against its own cell's clean slab.", "In RPBE the reactant lies above the free molecule at this structure, so that method's rates here mean little.", "No barrier was sought between the gas and its adsorbed state."], "run_times": ["a search for a fragment's poses with the learned potential PET-MAD (126 atoms): 1,332 s on 16 vCPUs (AMD EPYC).", "a search for a step's saddles with the learned potential PET-MAD (126 atoms): 2,285 s on 16 vCPUs (Intel Xeon).", "rev-vdW-DF2 search for a saddle and its ends in our DFT code, with the learned potential PET-MAD choosing the steps, 2 runs (126 atoms): 1,131 to 1,266 s each on 16 vCPUs (AMD EPYC, Intel Xeon).", "rev-vdW-DF2 relaxation of a slab in our DFT code (96 atoms): 142 s on 16 vCPUs (Intel Xeon).", "rev-vdW-DF2 single point on a slab in our DFT code, with a search for lower electronic states, 3 runs (96 to 126 atoms): 40 to 200 s each on 16 vCPUs (Intel Xeon).", "r²SCAN+rVV10 single point on a slab in our DFT code, with a search for lower electronic states, 2 runs (96 to 126 atoms): 136 to 279 s each on 16 vCPUs (Intel Xeon).", "optB88-vdW single point on a slab in our DFT code, with a search for lower electronic states, 2 runs (96 to 126 atoms): 31 to 107 s each on 16 vCPUs (AMD EPYC, Intel Xeon).", "RPBE single point on a slab in our DFT code, with a search for lower electronic states, 2 runs (96 to 126 atoms): 27 to 31 s each on 16 vCPUs (AMD EPYC).", "searches for saddles and their ends with a learned potential, and not DFT (126 atoms): 30 s on one shared H100.", "rev-vdW-DF2 force constants of an adsorbate by finite differences in our DFT code, 5 runs (126 atoms): 737 to 2,829 s each on 16 vCPUs (AMD EPYC, Intel Xeon)."]}